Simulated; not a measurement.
{"formula": "ScRuPdIn", "space_group": "F-43m", "property": "optical response and colour of a metal", "method": {"name": "r²SCAN", "program": "dft", "known_error": "In our tests on 21 metals, its reflectance near 633 nm missed the measured one by 4 percentage points in the median, but by 19 to 28 in copper, TiN and AuAl₂, and in an earlier test by 38 in VN."}, "notes": ["The spectrum is that of independent particles, without local fields or spin–orbit coupling. The free electrons' damping isn't calculated, but taken as 0.1 eV. The transitions between bands are smeared by 0.1 eV, and their lifetimes, which would smooth peaks and dips, are left out.", "A reflectance is a flat surface's at normal incidence, and the colour is that of its mirror reflection in daylight. They and ε are means over polarisations. The film is free-standing and has that mean ε, and the sunlight is AM1.5G. The sphere is far smaller than the wavelength, and a value for a range is a mean over photon energy. The dip is the lowest clear local minimum from 390 to 750 nm, and its place is only rough.", "The lowest plasmon is taken as the first energy at which ε₁ rises through zero with an ε₂ under 2, or under 5 if that zero is sharp. The strongest peak of energy loss can lie far higher. Over 8 eV ε₁ often grazes zero, so the plasmon can be many eV wide, and another zero could have counted. Its energy hasn't been tested against measurement."], "values": {"unscreened_plasma_energy_of_free_electrons_eV": 3.18, "lowest_plasmon_eV": 12.9, "interband_onset_eV": null, "reflectance_percent": {"450 nm": 46, "550 nm": 48, "633 nm": 46, "650 nm": 48}, "permittivity_at_633_nm": {"ε1": 1.6, "ε2": 14}, "dip_in_reflectance": {"wavelength_nm": 600, "reflectance_percent": 44}, "interband_ε2": {"0.5 eV": 63, "0.75 eV": 59, "1 eV": 44, "1.25 eV": 29, "1.5 eV": 21, "2 eV": 14, "3 eV": 15, "5 eV": 8.4}, "colour_CIELAB": {"L*": 74, "a*": -3, "b*": 1, "C*": 3}, "sunlight_absorbed_by_an_opaque_piece_percent": 45, "daylight_through_a_10_nm_film_percent": 28, "absorption_of_a_small_sphere_in_water_um2_per_um3": {"400 to 700 nm": 15, "700 to 1350 nm": 6.0}, "mean_interband_ε2_from_800_to_2500_nm": 43}, "structure": {"cell": {"a": 6.443}, "sites": [["Sc", "4a", 0, 0, 0], ["Ru", "4c", 0.25, 0.25, 0.25], ["Pd", "4d", 0.75, 0.75, 0.75], ["In", "4b", 0.5, 0.5, 0.5]], "relaxed_in": "r²SCAN", "starting_structure": "a calculated one from the Alexandria database"}, "ground_state": {"method": "r²SCAN", "program": "dft", "energy_above_hull_meV_per_atom": 0, "magnetic_order": "none"}, "notes_on_the_results": {"notes": ["The mean ε₁ first rises through zero at 0.38 eV, but with an ε₂ of 77 that is too damped to count as a plasmon. The lowest zero that is sharp, or has little loss, is the plasmon at 12.90 eV.", "Up to 8 eV, the mean ε₂ of the transitions between bands has local peaks of 64 at 0.6 eV, 16 at 4.2 eV and 6.6 at 7.1 eV. It is already over 1 at 0.3 eV, the lowest energy that is looked at, so no onset is given. A clear window, in which it stays under 1 just above the plasmon, is looked for only where the plasmon lies under 5 eV.", "Between 0.5 and 5 eV, a small sphere of it in water absorbs with its most prominent peak at 3.24 eV, where its cross-section for each volume is 29 μm² per μm³ and ε is 0.45 + 10i. By 5 eV that cross-section has risen further, to 63. The sphere's plasmon needs ε₁ near −3.5 and a small ε₂."]}, "run_times": {"this_property": ["r²SCAN single point with independent-particle optics (4 atoms, 1,024 k-points, 67 bands, k·p interpolation between the k-points): 31 s on 4 vCPUs (AMD EPYC)."]}}